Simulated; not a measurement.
{"formula": "CrSO4·3H2O", "space_group": "Cc", "property": "refractive index and optical absorption", "method": {"name": "r²SCAN+U by independent particles, moved to HSE06's gap, without excitons, local fields, phonons or spin–orbit coupling", "program": "dft", "known_error": "We have no test on magnets, and in our tests on 54 other crystals with direct gaps over 1.2 eV, it missed the refractive index measured below the gap by 3% on average."}, "notes": ["In a magnet one shift for all transitions is crude, and those within an ion's own shell, which colour many such crystals, are missing.", "The onsets share the error of HSE06's gap. In our tests on 44 magnetic insulators of 3d metals, HSE06 missed the measured gap, mostly an edge of absorption, by 0.7 eV on average, and was usually too wide.", "The remaining notes are on the crystal's structure and ground state.", "In our tests on oxides, the gap in r²SCAN with a U missed measured ones by 0.5 eV on average, and was about as often too wide as too narrow.", "r²SCAN+U can choose the wrong magnetic order, or give one to a crystal that really has none."], "structure": {"cell": {"a": 5.629, "b": 13.271, "c": 7.485, "beta": 95.21}, "sites": [["Cr", "4a", 0, 0.134, 0], ["H", "4a", 0.0863, 0.1051, 0.3567], ["H", "4a", 0.0501, 0.3349, 0.5352], ["H", "4a", 0.1855, 0.3092, 0.7253], ["H", "4a", 0.2341, 0.1977, 0.2926], ["H", "4a", 0.3654, 0.0812, 0.7924], ["H", "4a", 0.3894, 0.0252, 0.9793], ["S", "4a", 0.2387, 0.3832, 0.0808], ["O", "4a", 0.021, 0.4406, 0.1118], ["O", "4a", 0.1685, 0.1321, 0.2562], ["O", "4a", 0.1829, 0.3005, 0.9518], ["O", "4a", 0.1996, 0.3091, 0.595], ["O", "4a", 0.3207, 0.0859, 0.9165], ["O", "4a", 0.3313, 0.3351, 0.2544], ["O", "4a", 0.4208, 0.4506, 0.0158]], "relaxed_in": "r²SCAN+U (U = 1 eV on Cr)", "starting_structure": "a measured one from the Crystallography Open Database"}, "values": {"refractive_index_at_long_wavelengths": 1.55, "electronic_permittivity": 2.4, "refractive_index_at_589_nm": 1.56, "refractive_index_at_589_nm_by_polarisation": {"nearly perpendicular to the bc plane": 1.55, "along b": 1.56, "at 7° from c": 1.57}, "birefringence_at_long_wavelengths": 0.028, "birefringence_at_589_nm": 0.029, "abbe_number": 78, "onset_of_direct_absorption_at_1_per_μm_eV": 5.59, "onset_above_band_gap_eV": 1.1, "onset_of_direct_absorption_at_10_per_μm_eV": 7.82, "direct_absorption_at_589_nm_per_μm": 0, "efficiency_of_an_ideal_solar_cell_0.5_μm_thick_by_direct_absorption_percent": 0.0}, "ground_state": {"method": "r²SCAN+U", "program": "dft", "energy_above_hull_meV_per_atom": 62, "magnetic_order": "antiferromagnetic"}, "notes_on_the_results": {"notes": ["Every transition is moved up by 1.99 eV, which makes the least direct gap 4.49 eV, as in HSE06. That is also its band gap.", "The transition across r²SCAN+U's least direct gap is forbidden or nearly so: its Kane energy 2|p|²/m is under 0.01 eV. No transition at that point up to 3.0 eV higher has a mean Kane energy of 1 eV.", "Direct absorption that is under 1 per μm, but can still matter in a thick piece, begins at the least direct gap of 4.49 eV.", "Some polarisation reaches 1 per μm at 4.50 eV, and each has done so by 5.64 eV. But they don't all reach it at once until 7.40 eV.", "Up to 11 eV, the mean ε₂, smoothed by 0.1 eV, has a peak of 0.45 at 7.9 eV."]}, "run_times": {"this_property": ["HSE06 single point with band energies (60 atoms, 16 k-points, bands at 6 k-points, spin-polarised): 1.7 min on 32 vCPUs (AMD EPYC).", "r²SCAN+U single point with independent-particle optics (60 atoms, 80 k-points, 40-point k-mesh for the optics, 295 bands, k·p interpolation between the k-points, spin-polarised): 3.9 min on 16 vCPUs (AMD EPYC).", "r²SCAN+U single point with independent-particle optics (60 atoms, 80 k-points, 1 k-point for the optics, 103 empty bands, spin-polarised): 4.0 min on 16 vCPUs (AMD EPYC).", "Together these used 3.0 vCPU-hours."]}}